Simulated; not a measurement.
{"formula": "Li3Nd2PmSe6", "space_group": "C2/m", "property": "effective masses", "method": {"name": "r²SCAN without spin–orbit coupling or phonons, as the bare bands' conductivity masses, averaged over each edge's carriers at 300 K", "program": "Our DFT code and BoltzTraP2 26.3.1", "known_error": "We have no test with 4f electrons in the core, and in our tests against HSE06 with spin–orbit coupling, r²SCAN's mean masses were 8% off for the electrons of 12 semiconductors and 13% off for the holes of nine, which were mostly too light."}, "notes": ["A carrier's mass is the harmonic mean over directions.", "The distance to the next band is the least at one k-point, among the states within 0.1 eV of the edge.", "Real 4f levels, which are left out, can lie within the gap, and then take the place of a band edge.", "Coordinates of k are in the reciprocal axes of the conventional cell.", "The remaining notes are on the crystal's structure and ground state.", "Nd and Pm are calculated as trivalent, with their 4f electrons held in the core, so those moments and levels are left out. Their PAW files are pslibrary's, regenerated with an added f projector that was set by agreement with VASP.", "The gap in r²SCAN is typically 20 to 30% too narrow, by our tests."], "structure": {"cell": {"a": 7.258, "b": 12.572, "c": 6.968, "beta": 110.31}, "sites": [["Li", "2a", 0, 0, 0], ["Li", "4g", 0, 0.3344, 0], ["Nd", "4h", 0, 0.1668, 0.5], ["Pm", "2d", 0, 0.5, 0.5], ["Se", "4i", 0.2542, 0, 0.7573], ["Se", "8j", 0.2483, 0.1658, 0.2423]], "relaxed_in": "r²SCAN", "starting_structure": "a calculated one from the Alexandria database"}, "values": {"electron_mass_mₑ": 0.44, "electron_masses_by_direction_mₑ": {"along a": 0.42, "along b": 0.42, "normal to the ab plane": 0.5}, "electron_density_of_states_mass_mₑ": 1.1, "effective_density_of_conduction_states_at_300_K_per_cm3": 3e+19, "conduction_bottom_at": "zone-boundary point k = (0.5, 0.5, −0.5)", "distance_to_the_next_conduction_band_eV": 0.55, "hole_mass_mₑ": 0.74, "hole_masses_by_direction_mₑ": {"normal to the ab plane": 0.34, "along a": 1.9, "along b": 1.9}, "hole_density_of_states_mass_mₑ": 1.4, "effective_density_of_valence_states_at_300_K_per_cm3": 4.3e+19, "valence_top_at": "Γ", "distance_to_the_next_valence_band_eV": 0.17}, "ground_state": {"method": "r²SCAN", "program": "our DFT code", "energy_above_hull_meV_per_atom": 0, "magnetic_order_without_4f_moments": "none"}, "run_times": {"this_property": ["Our DFT code, r²SCAN single point with band energies, 6 runs (12 atoms, 36 k-points): from 12 s (bands at 63 k-points) to 30 s (bands at 320 k-points) on 16 vCPUs (Intel Xeon), summing to 2.0 min.", "BoltzTraP2, band interpolation and Boltzmann transport (12 atoms, 6 bands, 705 irreducible k-points): 27 s on 4 vCPUs (Intel Xeon).", "Together these used 34 vCPU-minutes."]}}